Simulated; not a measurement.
{"formula": "Y2Ni3Sn5", "space_group": "Cmc2_1", "property": "Mössbauer parameters", "of": {"nucleus": "119Sn"}, "method": {"name": "r²SCAN", "program": "dft", "known_error": "In our tests its isomer shifts missed 27 measured ones by 0.12 mm/s on average, and its splittings were typically a quarter off, and too large for tin(II)."}, "notes": ["The parameters are for atoms at rest. Velocities are for the γ ray of 23.87 keV. The splitting has the sign of eQVzz, for the excited level's tabulated quadrupole moment Q of −132 mb (Stone, IAEA, INDC(NDS)-0833, 2021). A site's number counts its element's sites in the structure's order.", "The isomer shift is against CaSnO₃ or SnO₂, from the density at the nucleus by a straight line that is fitted to the measured shifts of 27 sites. How well it ranks similar crystals hasn't been tested.", "Spin–orbit coupling is left out, which can move the gradients at and beside Sn. In our tests it moved some heavy elements' by next to nothing, and Bi's in Bi₂Se₃ by over half.", "Where the asymmetry is near 1, the signs and Vzz's axis say little."], "caution": "The crystal's structure or ground state is in some doubt; see the notes after the results.", "values": {"sites": {"Sn1": {"isomer_shift_mm_per_s": 1.91, "quadrupole_splitting_mm_per_s": -2.05, "Vzz_1e21_V_per_m2": 24.0, "asymmetry": 0.43, "Vzz_axis": "at 88° to its shortest bond (to Ni)"}, "Sn2": {"isomer_shift_mm_per_s": 1.89, "quadrupole_splitting_mm_per_s": 0.83, "Vzz_1e21_V_per_m2": 8.68, "asymmetry": 0.98}, "Sn3": {"isomer_shift_mm_per_s": 1.98, "quadrupole_splitting_mm_per_s": -1.16, "Vzz_1e21_V_per_m2": 14.0, "asymmetry": 0.16, "Vzz_axis": "at 83° to its shortest bond (to Ni)"}, "Sn4": {"isomer_shift_mm_per_s": 1.99, "quadrupole_splitting_mm_per_s": -0.96, "Vzz_1e21_V_per_m2": 10.6, "asymmetry": 0.78, "Vzz_axis": "at 76° to its shortest bond (to Ni)"}, "Sn5": {"isomer_shift_mm_per_s": 1.69, "quadrupole_splitting_mm_per_s": -0.58, "Vzz_1e21_V_per_m2": 6.76, "asymmetry": 0.48, "Vzz_axis": "towards a neighbouring Ni"}}, "mean_isomer_shift_mm_per_s": 1.89}, "structure": {"cell": {"a": 4.322, "b": 25.907, "c": 7.15}, "sites": [["Y", "4a", 0, 0.0258, 0], ["Y", "4a", 0, 0.328, 0.0058], ["Ni", "4a", 0, 0.1055, 0.7432], ["Ni", "4a", 0, 0.2783, 0.5295], ["Ni", "4a", 0, 0.4502, 0.7778], ["Sn", "4a", 0, 0.0928, 0.3763], ["Sn", "4a", 0, 0.2021, 0.8111], ["Sn", "4a", 0, 0.2143, 0.232], ["Sn", "4a", 0, 0.3799, 0.499], ["Sn", "4a", 0, 0.452, 0.1633]], "relaxed_in": "r²SCAN", "starting_structure": "a calculated one from the Alexandria database"}, "ground_state": {"method": "r²SCAN", "program": "dft", "energy_above_hull_meV_per_atom": 41, "magnetic_order": "none"}, "notes_on_the_results": {"notes": ["At Sn2 the asymmetry is so near 1 that the quadrupole splitting and Vzz have no sign.", "By Löwdin's projections, Sn1's valence shell holds 1.42 s and 2.93 p electrons, of which the p orbital along the axis of Vzz holds 0.80 electrons, and the two across it 1.07 each on average; Sn3's valence shell holds 1.43 s and 2.83 p electrons, of which the p orbital along the axis of Vzz holds 0.84 electrons, and the two across it 1.00 each on average; Sn4's valence shell holds 1.48 s and 2.76 p electrons, of which the p orbital along the axis of Vzz holds 0.84 electrons, and the two across it 0.96 each on average. These counts move charge from anions to cations, so they compare only between sites with like neighbours, and to about 0.03 electron. In our tests such counts followed large changes of a gradient, but not always those of about 10%. In a few test crystals an s electron was worth about +3.6 mm/s of shift, and a p electron −0.4.", "The remaining notes are on the crystal's structure and ground state.", "Learned potentials relaxed some other structures of this formula and put them higher, and DFT didn't calculate them, so one may still be lower."]}, "run_times": {"this_property": ["r²SCAN single point with electric field gradients, 2 runs (20 atoms): 36 s (288 k-points) and 58 s (560 k-points) on 16 vCPUs (AMD EPYC).", "r²SCAN single point (20 atoms, 288 k-points): 48 s on 16 vCPUs (AMD EPYC).", "Together these used 38 vCPU-minutes."]}}